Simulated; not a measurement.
{"formula": "AgAuSn2", "space_group": "P2_1/m", "property": "Mössbauer parameters", "of": {"nucleus": "119Sn"}, "method": {"name": "r²SCAN", "program": "dft", "known_error": "In our tests its isomer shifts missed 27 measured ones by 0.12 mm/s on average, and its splittings were typically a quarter off, and too large for tin(II)."}, "notes": ["The parameters are for atoms at rest. Velocities are for the γ ray of 23.87 keV. The splitting has the sign of eQVzz, for the excited level's tabulated quadrupole moment Q of −132 mb (Stone, IAEA, INDC(NDS)-0833, 2021). A site's number counts its element's sites in the structure's order.", "The isomer shift is against CaSnO₃ or SnO₂, from the density at the nucleus by a straight line that is fitted to the measured shifts of 27 sites. How well it ranks similar crystals hasn't been tested.", "Spin–orbit coupling is left out, which can move the gradients at and beside Au and Sn. In our tests it moved some heavy elements' by next to nothing, and Bi's in Bi₂Se₃ by over half.", "The remaining notes are on the crystal's structure and ground state.", "r²SCAN puts grey tin, the reference for Sn, about 0.1 eV per atom too far below white tin, the metal (against the real difference in Mehl et al., arXiv:2010.07168). So a metal's formation energy can be about 0.1 eV too high for each Sn atom, as our fit to measured intermetallics also finds, with a wide scatter. That changes its energy above the hull only where elemental Sn is a competing phase."], "structure": {"cell": {"a": 5.528, "b": 4.325, "c": 8.098, "beta": 113.01}, "sites": [["Ag", "2e", 0.2187, 0.25, 0.3033], ["Au", "2e", 0.1525, 0.25, 0.8057], ["Sn", "2e", 0.709, 0.25, 0.9358], ["Sn", "2e", 0.7652, 0.25, 0.4181]], "relaxed_in": "r²SCAN", "starting_structure": "a calculated one from the Alexandria database"}, "values": {"sites": {"Sn1": {"isomer_shift_mm_per_s": 2.61, "quadrupole_splitting_mm_per_s": -0.23, "Vzz_1e21_V_per_m2": 2.8, "asymmetry": 0.2, "Vzz_axis": "at 34° to its shortest bond (to Au)"}, "Sn2": {"isomer_shift_mm_per_s": 2.5, "quadrupole_splitting_mm_per_s": 0.62, "Vzz_1e21_V_per_m2": -7.4, "asymmetry": 0.19, "Vzz_axis": "towards a neighbouring Ag"}}, "mean_isomer_shift_mm_per_s": 2.56}, "ground_state": {"method": "r²SCAN", "program": "dft", "energy_above_hull_meV_per_atom": 90, "magnetic_order": "none"}, "notes_on_the_results": {"notes": ["By Löwdin's projections, Sn1's valence shell holds 1.74 s and 2.61 p electrons, of which the p orbital along the axis of Vzz holds 0.84 electrons, and the two across it 0.88 each on average; Sn2's valence shell holds 1.69 s and 2.71 p electrons, of which the p orbital along the axis of Vzz holds 0.95 electrons, and the two across it 0.88 each on average. These counts move charge from anions to cations, so they compare only between sites with like neighbours, and to about 0.03 electron. In our tests an imbalance of under 0.2 electron followed the gradient poorly. In a few test crystals an s electron was worth about +3.6 mm/s of shift, and a p electron −0.4."]}, "run_times": {"this_property": ["r²SCAN single point with electric field gradients, 2 runs (8 atoms): 16 s (1,056 k-points) and 25 s (2,244 k-points) on 16 vCPUs (AMD EPYC).", "r²SCAN single point (8 atoms, 490 k-points): 14 s on 16 vCPUs (AMD EPYC).", "Together these used 15 vCPU-minutes."]}}